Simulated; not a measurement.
{"formula": "InGaN2", "space_group": "Pmc2_1", "property": "point defect", "of": {"defect": "interstitial H"}, "method": {"name": "DD-RSH-CAM supercell at one k-point, with the atoms held where r²SCAN left them after a search in PBEsol, and corrected for its size", "program": "VASP 6.6.1, with our DFT code for the band gap and the permittivities, and pydefect 0.10.1 for the correction", "known_error": "Hydrogen's levels were 0.13 eV from measured ones on average in eight semiconductors."}, "notes": ["Charges from +1 to −1 were calculated, in a supercell of 64 atoms whose images lie 10.4 Å apart. There, at one mean-value k-point, away from Γ, VASP relaxed twelve defect structures with PBEsol, and then, with r²SCAN, the best at each charge that the defect held. A relaxation stops, often at its first step in the second functional, once it is predicted to gain under 4 meV more in the first or 8 meV in the second, and that gain is counted. One that runs out of steps may have up to 50 meV left. The size correction (after Kumagai and Oba) uses a static permittivity of 11.2 to 12.4 by axis.", "Only its likeliest places were calculated, so a lower one may have been missed. Only the nearest neighbours are listed, so longer bonds may be left out.", "A shallow level's depth isn't the hybrid's own, since the model takes its mass and permittivity from the study in r²SCAN."], "caution": "Some of these results are doubtful; see the notes after them.", "structure": {"cell": {"a": 3.344, "b": 5.855, "c": 5.452}, "sites": [["In", "2a", 0, 0.1736, 0], ["Ga", "2b", 0.5, 0.3394, 0.499], ["N", "2a", 0, 0.1838, 0.6014], ["N", "2b", 0.5, 0.3573, 0.1423]], "relaxed_in": "r²SCAN", "starting_structure": "an ordered model of a disordered alloy, made by putting other elements into a structure from the Materials Project or the Crystallography Open Database and relaxing it with the learned potential PET-OMat"}, "values": {"host_band_gap_eV": 1.72, "stable_charges": [1, 0], "transition_levels": [{"charges": "+1/0", "above_valence_band_eV": 1.71, "below_conduction_band_eV": 0.01, "kind": "shallow donor"}]}, "ground_state": {"method": "r²SCAN", "program": "our DFT code", "energy_above_hull_meV_per_atom": 33, "magnetic_order": "none"}, "notes_on_the_results": {"notes": ["VASP then ran DD-RSH-CAM on two of the defect's structures and on the perfect cell, with the atoms held. Those are the states that were stable in r²SCAN or might become so, and the hybrid hasn't tested any other charge. The valence-band top is the perfect cell's highest level, moved by r²SCAN's step from its k-point to the true top, and the gap of 1.7 eV is DD-RSH-CAM's by our DFT code. DD-RSH-CAM's share of exact exchange falls from 100% at short range to 15% at long range, which is the inverse of the crystal's electronic permittivity, and is half way between at 0.3 Å.", "As the Fermi level rises through the gap, the defect's charge goes from +1 to 0. (+1/0) is shallow: no deeper state of its electron was found, and a hydrogen-like model with a calculated band mass of 0.12 free-electron masses binds it by roughly 0.012 eV. No negative state was found to be stable in the gap.", "Counting from the valence-band top, the study from r²SCAN's energies, in HSE06's gap of 1.6 eV, has (+1/0) shallow, about 0.012 eV from the conduction-band bottom by a hydrogen-like model.", "At a charge of +1, it has 1 N at 1.04 Å.", "In DD-RSH-CAM some of the charge is in a band at a charge of 0, so that state is left out.", "These further numbers aren't settled. A state at a charge of 0 isn't counted, since some of the charge is in a band. If it is counted, then by DD-RSH-CAM's own states, at +1 and 0, (+1/0) lies 0.84 eV inside the conduction band. The energy of so spread an electron depends on the cell. At its one k-point, the perfect crystal's lowest empty level lies 1.32 eV above the conduction-band bottom, and the electron gains up to 0.29 eV by exchange with itself.", "The remaining notes are on the crystal's structure and ground state.", "At its size, the gap in r²SCAN is typically 20 to 40% too narrow, by our tests, and can be under half the real one."]}, "run_times": {"this_property": ["Our DFT code, r²SCAN DFPT permittivity and Born charges with their ground state (8 atoms, 224 k-points, further k-points of its own for the field's response): 18 s on 16 vCPUs (AMD EPYC).", "Our DFT code, RPA@r²SCAN dielectric matrix at one q-point with its ground state (8 atoms, 4 k-points, 958 empty bands, 150 eV screening cutoff): 11 s on 16 vCPUs (AMD EPYC).", "Our DFT code, DD-RSH-CAM single point (8 atoms, 160 k-points): 33 s on 16 vCPUs (AMD EPYC).", "Our DFT code, r²SCAN single point (8 atoms, 90 k-points): 5 s on 4 vCPUs (AMD EPYC).", "Our DFT code, HSE06 single point (8 atoms, 160 k-points): 19 s on 16 vCPUs (AMD EPYC).", "Our DFT code, r²SCAN single point with band energies (8 atoms, 250 k-points, bands at 4 k-points): 8 s on 4 vCPUs (AMD EPYC).", "Our DFT code, r²SCAN DFPT Γ-point phonons, permittivity and Born charges with their ground state (8 atoms, 224 k-points, further k-points of its own for the field's response): 33 s on 16 vCPUs (AMD EPYC).", "pydefect, finite-size charge corrections, 13 runs: 2 to 3 s each on 4 vCPUs (AMD EPYC), summing to 36 s.", "Its runs, timed or not, include those on the perfect crystal, and the semilocal search for the defect's structures."]}}